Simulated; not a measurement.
{"formula": "CrPd3Au2", "space_group": "Cmmm", "property": "orbital make-up of the electronic states", "method": {"name": "r²SCAN, with Löwdin's projections of the states", "program": "our DFT code", "known_error": "In our tests on 61 crystals, our DFT code and VASP agreed within 0.05 eV on a centre and 1 point on a share nine times in ten, but another choice of orbitals often changes a share by 10 to 60% of itself, and typically moves a centre by 0.1 eV, or by 0.3 for an early metal's d and 0.7 for a metal's p."}, "notes": ["Our DFT code projects the states on free atoms' orbitals, made orthogonal by Löwdin's method, and our own script averages over energy, so counts and shares are approximate.", "A shell's centre is the mean energy of the middle 80% of its filled states, over all its element's atoms, and its marks are the means around their 10% and 90% points. Its count includes its share of the bonds, so a formally empty shell has one too.", "Energies are from the Fermi level, and states are counted down to −12 eV, or −17 for Cr 3d. A shell may have gaps between its marks, so its centre is a mean and needn't be a level. Weight in a distant band can pull a mark far out, and the centre too.", "Densities of states are of both spins, and are converged to about 5%, except beside narrow peaks and in dips. Those at the Fermi level are averaged over about 0.1 eV, so beside a steep edge they take in its tail.", "The rest of the states lies in shells that aren't named, such as most elements' outer s, or in no orbital, as between the atoms. Most metals' empty p shells aren't projected on, so their neighbours' counts and shares take in part of that weight.", "These states are calculated without spin–orbit coupling, which would split Au 5d.", "The remaining notes are on the crystal's structure and ground state.", "r²SCAN puts the magnetic metals Cr, Fe and Co too low in energy beside many of their compounds, so one that has been made can seem unstable, most of all where that element is among its competing phases.", "r²SCAN can give a metal moments that are too large, or that the real one lacks, and can choose the wrong order."], "values": {"filled_shells": {"Cr 3d": {"electrons_per_atom": 4.8, "centre_eV": -1.6, "lower_mark_eV": -4.3, "upper_mark_eV": -0.2}, "Pd 4d": {"electrons_per_atom": 9.4, "centre_eV": -2.4, "lower_mark_eV": -4.9, "upper_mark_eV": -0.7}, "Au 5d": {"electrons_per_atom": 9.7, "centre_eV": -4.29, "lower_mark_eV": -5.7, "upper_mark_eV": -1.6}}, "states_at_the_fermi_level_per_eV_per_atom": 0.78, "mean_states_per_eV_per_atom_in_ranges_from_the_fermi_level": {"−1.5 to 0 eV": 1.41, "−0.3 to 0 eV": 1.05, "0 to 0.3 eV": 0.47, "0 to 1.5 eV": 0.34}, "shares_at_the_fermi_level_percent": {"Pd 4d": 47, "Cr 3d": 33, "Au 5d": 7, "the rest": 13}, "states_at_the_fermi_level_per_eV_per_atom_of_its_element": {"Cr 3d": 1.55, "Pd 4d": 0.72, "Au 5d": 0.17}}, "structure": {"cell": {"a": 3.997, "b": 12.071, "c": 3.905}, "sites": [["Cr", "2a", 0, 0, 0], ["Pd", "2c", 0.5, 0, 0.5], ["Pd", "4j", 0, 0.1638, 0.5], ["Au", "4i", 0, 0.337, 0]], "relaxed_in": "r²SCAN", "starting_structure": "a guess, made by putting other elements into another crystal's structure, and relaxing or resizing it with learned potentials"}, "ground_state": {"method": "r²SCAN", "program": "our DFT code", "energy_above_hull_meV_per_atom": 1, "magnetic_order": "antiferromagnetic"}, "notes_on_the_results": {"notes": ["Within 1.5 eV of the Fermi level the density of states, per eV and atom and averaged over about 0.1 eV, is highest (1.89) at −1.45 eV. Within 1.5 eV of the Fermi level it is lowest (0.28) at +1.05 eV."]}, "run_times": {"this_property": ["Our DFT code, r²SCAN single point with density of states (12 atoms, 294 k-points, 1,584-point k-mesh for the density of states, spin-polarised): 1.9 min on 16 vCPUs (AMD EPYC)."]}}